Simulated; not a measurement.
{"formula": "InGa4Sn2", "space_group": "C2/c", "property": "Mössbauer parameters", "of": {"nucleus": "119Sn"}, "method": {"name": "r²SCAN", "program": "dft", "known_error": "In our tests its isomer shifts missed 27 measured ones by 0.12 mm/s on average, and its splittings were typically a quarter off, and too large for tin(II)."}, "notes": ["The parameters are for atoms at rest. Velocities are for the γ ray of 23.87 keV. The splitting has the sign of eQVzz, for the excited level's tabulated quadrupole moment Q of −132 mb (Stone, IAEA, INDC(NDS)-0833, 2021).", "The isomer shift is against CaSnO₃ or SnO₂, from the density at the nucleus by a straight line that is fitted to the measured shifts of 27 sites. How well it ranks similar crystals hasn't been tested.", "Spin–orbit coupling is left out, which can move the gradients at and beside In and Sn. In our tests it moved some heavy elements' by next to nothing, and Bi's in Bi₂Se₃ by over half.", "Where the asymmetry is near 1, the signs and Vzz's axis say little.", "The remaining notes are on the crystal's structure and ground state.", "r²SCAN puts grey tin, the reference for Sn, about 0.1 eV per atom too far below white tin, the metal (against the real difference in Mehl et al., arXiv:2010.07168). So a metal's formation energy can be about 0.1 eV too high for each Sn atom, as our fit to measured intermetallics also finds, with a wide scatter. That changes its energy above the hull only where elemental Sn is a competing phase."], "caution": "The crystal's structure or ground state is in some doubt; see the notes after the results.", "values": {"sites": {"Sn": {"isomer_shift_mm_per_s": 2.25, "quadrupole_splitting_mm_per_s": -1.28, "Vzz_1e21_V_per_m2": 14.0, "asymmetry": 0.81, "Vzz_axis": "at 90° to its shortest bond (to Ga)"}}}, "structure": {"cell": {"a": 16.914, "b": 6.661, "c": 6.238, "beta": 109.16}, "sites": [["In", "4e", 0, 0.2167, 0.25], ["Ga", "8f", 0.0687, 0.2425, 0.7158], ["Ga", "8f", 0.1747, 0.0367, 0.3056], ["Sn", "8f", 0.179, 0.4471, 0.2985]], "relaxed_in": "r²SCAN", "starting_structure": "a calculated one from the Alexandria database"}, "ground_state": {"method": "r²SCAN", "program": "dft", "energy_above_hull_meV_per_atom": 90, "magnetic_order": "none"}, "notes_on_the_results": {"notes": ["By Löwdin's projections, Sn's valence shell holds 1.35 s and 2.42 p electrons, of which the p orbital along the axis of Vzz holds 0.72 electrons, and the two across it 0.85 each on average. These counts move charge from anions to cations, so they compare only between sites with like neighbours, and to about 0.03 electron. In our tests an imbalance of under 0.2 electron followed the gradient poorly. In a few test crystals an s electron was worth about +3.6 mm/s of shift, and a p electron −0.4.", "The remaining notes are on the crystal's structure and ground state.", "The crystal's relaxation moved far from the starting structure."]}, "run_times": {"this_property": ["r²SCAN single point with electric field gradients, 2 runs (14 atoms): 14 s (288 k-points) and 21 s (576 k-points) on 16 vCPUs (AMD EPYC).", "r²SCAN single point (14 atoms, 288 k-points): 23 s on 16 vCPUs (AMD EPYC).", "Together these used 15 vCPU-minutes."]}}